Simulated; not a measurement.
{"reaction": "InMe2(NMe2) → InMe2 + NMe2", "what": "Loss of NMe2 from (dimethylamido)dimethylindium as a radical, in the gas", "ligands": {"Me": "methyl", "NMe2": "dimethylamido"}, "about": "Each species is calculated as one uncharged molecule in vacuum, in its lowest form found, whatever its form in a real solid, liquid or vapour. Molecules are chosen to fill series, and some have never been made.", "series": ["Loss of NMe2 from MMe2(NMe2) as a radical, in the gas", "Loss of X from InMe2X as a radical, in the gas", "Loss of NMe2 from In(NMe2)Z2 as a radical, in the gas", "Loss of NMe2 from In(NMe2)ₙMe₃₋ₙ as a radical, in the gas"], "method": {"program": "The DFT code, in Gaussian basis sets, with all electrons and scalar relativity (X2C).", "structures": "Shapes, conformers and spins were searched with the learned potential OrbMol-v2. The lowest few of each spin were then relaxed in PBE0-D3(BJ), which also gave the harmonic vibrations. That used x2c-TZVPPall on C and H, and the energies' basis on other atoms.", "energies": "Single points on those structures, each with a search for lower electronic states, in x2c-TZVPPall (quadruple zeta from K on) with added diffuse functions, and with no counterpoise correction. Open shells are unrestricted, and so is a singlet where that lowers it. Each species has the spin that is lowest in ωB97M-V, which is the main method. ωB97M(2) is a double hybrid.", "CCSD(T)": "On restricted Hartree–Fock orbitals, in x2c-TZVPPall, plus MP2's change on going to x2c-QZVPPall with added diffuse functions. Hf to Hg instead have cc-pwCVTZ-PP and cc-pwCVQZ-PP, with core potentials. The valence is correlated, with any shells just under it, and the rest is frozen. It isn't extrapolated to a complete basis.", "thermal_terms": "An ideal gas at 1 bar, of rigid rotors with PBE0-D3(BJ)'s unscaled harmonic vibrations. The entropy of modes under about 100 cm⁻¹ is damped by Grimme's formula. Only one conformer counts, so entropies and free energies of floppy molecules are rough. All the methods share these terms, and the spin–orbit shift.", "charges_and_bond_orders": "Intrinsic charges and spin populations come from the DFT code's own form of intrinsic atomic orbitals, and bond orders are Wiberg–Mayer indices in similar orbitals.", "spin_orbit_coupling": "Its shift is that of self-consistent two-component PBE0, in a triple-zeta basis with spin–orbit core potentials on heavy atoms. A light degenerate radical has its first-order lowering instead, and a free F, Cl or Br atom has its hydride's shift plus that lowering (an atom's from the DFT code's built-in PBE atom)."}, "check_against_measurements": "This reaction counts as unchecked, as the check had too few cases like it. On 36 measured main-group bond enthalpies (nearly all to H, halogens or alkyls, and none of them to Ga or In), ωB97M-V is off by a mean of 10 kJ/mol (3.1%), and passes the marks that were set beforehand.", "check_of_the_search": "Of 139 random reactions that were searched again, with 2.5 times the effort and other random starts, 0 of 263 species and 2 of 32 saddles came out over 4 kJ/mol lower. The largest fall in a barrier was 41 kJ/mol (13%). The reaction enthalpies moved by a mean of 0.1 kJ/mol (0.04%). That leaves out 1 whose repeat hadn't ended.", "products_less_reactants": {"enthalpy_at_298_K_kJ_per_mol": {"ωB97M-V": 264.9, "PBE0-D3(BJ)": 249.7, "r²SCAN-D4": 238.7, "ωB97M(2)": 273.2, "CCSD(T)": 272.4}, "agreement": "The 5 values agree on its sign. They span 34 kJ/mol, or 13% of ωB97M-V's.", "its_parts_kJ_per_mol": {"ωB97M-V electronic energy": 277.9, "spin–orbit shift": -0.2, "PBE0-D3(BJ) zero-point energy": -14.9, "heating to 298 K": 2.2}, "PBE0-D3(BJ)_entropy_at_298_K_J_per_mol_K": 191, "ωB97M-V_Gibbs_energy_at_1_bar_kJ_per_mol": {"298 K": 208, "500 K": 169, "700 K": 130}, "D3(BJ)_dispersion's_part_of_PBE0's_value_kJ_per_mol": 10.4}, "the_broken_bond_in_PBE0-D3(BJ)": {"ligand": "NMe2", "distances_Å": {"In–N": 2.035}, "bond_order": 0.92, "relaxed_force_constant_N_per_m": 273, "ligand's_intrinsic_charge_e": -0.36, "ligand's_Bader_charge_e": -0.56, "electronic_energy_to_part_the_unrelaxed_fragments_kJ_per_mol": 270, "their_relaxation_afterwards_kJ_per_mol": {"the rest": -8, "the ligand": -1}}, "ceilings_on_the_rate": {"method": "A rough ceiling, as no path was searched: the equilibrium constant, times the rate at which the two products would rejoin if every collision of hard spheres 5 Å across did so, and at most kT/h. A barrier to rejoining, a change of spin or the need to line up makes the real rate lower, perhaps by powers of ten. It's the forward rate alone, in the high-pressure limit, so a small molecule at a reactor's pressure can be far slower, and a surface far faster. The rates aren't checked against measurements, and an error of 10 kJ/mol changes one 8-fold at 300 °C. The methods share their entropies, whose error can be tenfold too, and isn't in the spread.", "200 °C": {"log10_of_the_rate_per_s": {"ωB97M-V": -9.4, "PBE0-D3(BJ)": -7.7, "r²SCAN-D4": -6.5, "ωB97M(2)": -10.3, "CCSD(T)": -10.2}, "spread_across_methods_in_powers_of_ten": 3.8, "in_ωB97M-V": {"set_by": "the products' parting", "ΔH_kJ_per_mol": 264, "log10_of_the_prefactor_of_exp(−ΔH/RT)_per_s": 19.7}}, "300 °C": {"log10_of_the_rate_per_s": {"ωB97M-V": -4.3, "PBE0-D3(BJ)": -2.9, "r²SCAN-D4": -1.9, "ωB97M(2)": -5.0, "CCSD(T)": -5.0}, "spread_across_methods_in_powers_of_ten": 3.1, "in_ωB97M-V": {"set_by": "the products' parting", "ΔH_kJ_per_mol": 263, "log10_of_the_prefactor_of_exp(−ΔH/RT)_per_s": 19.7}}, "400 °C": {"log10_of_the_rate_per_s": {"ωB97M-V": -0.7, "PBE0-D3(BJ)": 0.5, "r²SCAN-D4": 1.3, "ωB97M(2)": -1.4, "CCSD(T)": -1.3}, "spread_across_methods_in_powers_of_ten": 2.7, "in_ωB97M-V": {"set_by": "the products' parting", "ΔH_kJ_per_mol": 262, "log10_of_the_prefactor_of_exp(−ΔH/RT)_per_s": 19.6}}}, "species": [{"species": "InMe2(NMe2)", "name": "(dimethylamido)dimethylindium", "formula": "C4H12InN", "spin": "singlet", "starts_relaxed": {"by the learned potential": 24, "by DFT, until clearly higher": 1}, "in_PBE0-D3(BJ)": {"bonds_to_the_centre": [{"ligand": "Me", "count": 2, "distances_Å": {"In–C": 2.149}, "bond_order": 0.86, "relaxed_force_constant_N_per_m": 194, "ligand's_intrinsic_charge_e": -0.3}, {"ligand": "NMe2", "count": 1, "distances_Å": {"In–N": 2.035}, "bond_order": 0.92, "relaxed_force_constant_N_per_m": 273, "ligand's_intrinsic_charge_e": -0.36}], "angles_degrees": {"C–In–C": [135], "C–In–N": [113]}, "centre's_charge_e": {"intrinsic": 0.97, "Bader": 1.32}, "dipole_moment_D": 0.87, "highest_filled_level_eV": -5.61, "orbital_gap_eV": 5.03, "zero_point_energy_kJ_per_mol": 398.9, "entropy_at_298_K_J_per_mol_K": 428, "strongest_harmonic_infrared_bands_[cm⁻¹,km/mol]": [[524, 70], [1009, 108], [1242, 70], [2950, 315], [2971, 132]], "atoms_Å": "In 0.000 0.000 0.000; C -0.781 -0.724 1.866; H -1.867 -0.795 1.845; H -0.488 -0.051 2.673; H -0.367 -1.711 2.081; C -0.877 0.668 -1.844; H -1.964 0.635 -1.805; H -0.563 1.692 -2.052; H -0.534 0.036 -2.664; C 2.863 -0.320 1.076; N 2.033 0.074 -0.028; C 2.801 0.526 -1.154; H 2.259 -0.661 1.920; H 3.494 0.508 1.435; H 3.546 -1.142 0.806; H 2.149 0.820 -1.980; H 3.429 1.395 -0.904; H 3.480 -0.256 -1.532"}}, {"species": "InMe2", "name": "dimethylindium", "formula": "C2H6In", "spin": "doublet", "⟨S²⟩_in_ωB97M-V": 0.754, "starts_relaxed": {"by the learned potential": 16, "by DFT, until clearly higher": 1}, "in_PBE0-D3(BJ)": {"bonds_to_the_centre": [{"ligand": "Me", "count": 2, "distances_Å": {"In–C": 2.196}, "bond_order": 0.87, "relaxed_force_constant_N_per_m": 154, "ligand's_intrinsic_charge_e": -0.31}], "angles_degrees": {"C–In–C": [118]}, "centre's_charge_e": {"intrinsic": 0.63, "Bader": 0.77}, "centre's_intrinsic_spin_population": 0.71, "dipole_moment_D": 0.25, "highest_filled_level_eV": -4.88, "orbital_gap_eV": 2.68, "zero_point_energy_kJ_per_mol": 181.3, "entropy_at_298_K_J_per_mol_K": 340, "strongest_harmonic_infrared_bands_[cm⁻¹,km/mol]": [[467, 48], [718, 47], [3043, 39], [3134, 24], [3164, 14]], "atoms_Å": "In 0.000 0.000 0.000; C 1.225 0.946 -1.559; H 1.843 1.720 -1.097; H 1.878 0.186 -1.992; H 0.613 1.384 -2.345; C 0.968 -0.555 1.892; H 0.259 -0.539 2.718; H 1.372 -1.564 1.794; H 1.788 0.138 2.093"}}, {"species": "NMe2", "name": "dimethylaminyl radical", "formula": "C2H6N", "smiles": "C[N]C", "spin": "doublet", "⟨S²⟩_in_ωB97M-V": 0.754}], "run_times": ["search over shapes, conformers and spins, with the learned potential OrbMol-v2, 3 runs (9 to 18 atoms): 11 to 88 s each on 4 vCPUs (AMD EPYC).", "PBE0-D3(BJ) relaxations and vibrations, in the DFT code (18 atoms): 143 s on 8 vCPUs (AMD EPYC).", "single points in four functionals, with PBE0's charges and bond orders, in the DFT code (18 atoms): 109 s on 8 vCPUs (AMD EPYC).", "PBE0-D3(BJ) relaxations and vibrations, in the DFT code, 2 runs (9 atoms): 16 to 76 s each on 4 vCPUs (AMD EPYC).", "single points in four functionals, with PBE0's charges and bond orders, in the DFT code, 2 runs (9 atoms): 31 to 70 s each on 4 vCPUs (AMD EPYC).", "PBE0 single points without and with spin–orbit coupling, in the DFT code, 3 runs (9 to 18 atoms): 22 to 23 s each on 4 vCPUs (AMD EPYC).", "CCSD(T) in a triple-zeta basis, and MP2 in a quadruple-zeta one, in the DFT code (18 atoms): 296 s on 16 vCPUs (AMD EPYC).", "CCSD(T) in a triple-zeta basis, and MP2 in a quadruple-zeta one, in the DFT code, 2 runs (9 atoms): 28 to 49 s each on 8 vCPUs (AMD EPYC).", "PBE0-D3(BJ) single points of the two unrelaxed fragments, in the DFT code (9 atoms): 10 s on 4 vCPUs (AMD EPYC)."]}